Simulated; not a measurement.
{"formula": "AgMgCo2F8", "space_group": "Amm2", "property": "a calculation that gave no result", "of": {"calculation": "magnetocrystalline anisotropy", "settings": {"functional": "r2SCAN", "self-consistent": false}}, "method": {"name": "magnetocrystalline anisotropy, for the crystal as relaxed in r²SCAN+U (U = 2.3 eV on Co)", "program": "dft"}, "notes": ["The remaining notes are on the crystal's structure and ground state.", "r²SCAN+U can choose the wrong magnetic order, or give one to a crystal that really has none.", "With a U, an order of the d orbitals can distort a crystal far more than it really does."], "caution": "The crystal's structure or ground state is in some doubt; see the notes after the results.", "structure": {"cell": {"a": 6.513, "b": 6.692, "c": 6.7}, "sites": [["Ag", "2a", 0, 0, 0], ["Mg", "2b", 0.5, 0, 0.0021], ["Co", "4c", 0.2604, 0, 0.5017], ["F", "4c", 0.2803, 0, 0.2069], ["F", "4c", 0.2802, 0, 0.7969], ["F", "4d", 0, 0.1843, 0.5061], ["F", "4e", 0.5, 0.201, 0.5]], "relaxed_in": "r²SCAN+U (U = 2.3 eV on Co)", "starting_structure": "a calculated one from the Alexandria database"}, "ground_state": {"method": "r²SCAN+U", "program": "dft", "energy_above_hull_meV_per_atom": 43, "magnetic_order": "antiferromagnetic"}, "notes_on_the_results": {"notes": ["The anisotropy is not settled, since the spins' response to spin–orbit coupling comes out unstable. An unstable response may be the method's fault, or the calculated collinear order may be no minimum.", "The remaining notes are on the crystal's structure and ground state.", "The crystal's structure is within 0.1 Å of space group Cmmm.", "The crystal's relaxation began in space group Cmmm with 12 atoms in the primitive cell, and didn't keep that symmetry.", "The crystal has moments on Ag, which has no U, and in our tests on such compounds the gap in r²SCAN+U was typically a third of HSE06's."]}, "run_times": {"this_calculation": ["r²SCAN single point with force-theorem magnetic anisotropy, stopped by an error, 3 runs (24 atoms, 48 k-points, spin-polarised): 61 s to 1.8 min each on 16 vCPUs (AMD EPYC), summing to 3.9 min."]}}